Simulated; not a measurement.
{"formula": "Sc6TcO12", "space_group": "R-3", "property": "band gap", "method": {"name": "HSE06, without phonons or spin–orbit coupling", "program": "dft", "known_error": "In our one test on a magnet of a 4d or 5d metal HSE06's gap was about 2 eV wider than the measured one, and in 44 magnetic insulators of 3d metals it missed by 0.7 eV on average."}, "notes": ["Whether the gap is direct is judged in the zone of the magnetic cell, which is twice as large as the crystal's primitive cell and folds its bands.", "An atomic sphere holds only a third to three quarters of a 4d or 5d ion's spin.", "The remaining notes are on the crystal's structure and ground state.", "r²SCAN can choose the wrong magnetic order, or give one to a crystal that really has none."], "caution": "Some of these results are doubtful; see the notes after them.", "structure": {"cell": {"a": 9.225, "c": 8.712}, "sites": [["Sc", "18f", 0.0338, 0.2499, 0.6401], ["Tc", "3a", 0, 0, 0], ["O", "18f", 0.0253, 0.1859, 0.8813], ["O", "18f", 0.0249, 0.2173, 0.3949]], "relaxed_in": "r²SCAN", "starting_structure": "a calculated one from the Alexandria database"}, "values": {"band_gap_eV": 1.77, "gap_type": "indirect, but nearly direct", "least_direct_gap_eV": 1.8, "sizes_of_the_largest_moments_within_atomic_spheres_μB": {"Tc": 0.57}}, "ground_state": {"method": "r²SCAN", "program": "dft", "energy_above_hull_meV_per_atom": 14, "band_gap_eV": 0.49, "magnetic_order": "antiferromagnetic", "kind_of_order_is_decided_in_this_method": false}, "notes_on_the_results": {"notes": ["HSE06 can hold up moments and open a false gap in a compound of a 4d or 5d metal that is really a metal, as many ruthenates and molybdates are.", "The remaining notes are on the crystal's structure and ground state.", "The magnetic order is undecided, since the lowest states are too close to rank with confidence.", "The gap depends on the order: in r²SCAN and on the same k-points, another state, with a net moment of 1.0 μB per formula unit, has a gap that is 0.17 eV narrower."]}, "run_times": {"this_property": ["HSE06 single point with band energies (38 atoms, 3×3×3 k-mesh, bands at 5 k-points, spin-polarised): 68 s on 32 vCPUs (Intel Xeon)."]}}